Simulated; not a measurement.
{"formula": "LaPd6Cu6", "space_group": "Immm", "property": "plasma frequency and Fermi velocity", "method": {"name": "r²SCAN", "program": "The DFT code and BoltzTraP2 26.3.1", "known_error": "In our tests on 28 metals, its plasma frequencies missed the measured ones by 13% in the median and were mostly too high, most of all in the magnets Fe and FeSn, at 1.7 and 2.6 times the measured."}, "notes": ["BoltzTraP2 interpolated the bands from 1245 irreducible k-points. The sums over the Fermi surface are at 300 K, without spin–orbit coupling. The plasma frequency is Drude's, unscreened. All electrons are taken to have one mean free path λ, which isn't calculated. Correlations that make electrons heavier are left out."], "structure": {"cell": {"a": 4.982, "b": 8.616, "c": 8.84}, "sites": [["La", "2a", 0, 0, 0], ["Pd", "4g", 0, 0.3446, 0], ["Pd", "4h", 0, 0.3022, 0.5], ["Pd", "4i", 0, 0, 0.348], ["Cu", "4j", 0.5, 0, 0.239], ["Cu", "8k", 0.25, 0.25, 0.25]], "relaxed_in": "r²SCAN", "starting_structure": "a calculated one from the Alexandria database"}, "values": {"plasma_frequency_eV": 3.94, "rms_fermi_velocity_1e5_m_per_s": 5.64, "resistivity_times_mean_free_path_1e-16_ohm_m2": 19.0, "lowest_plasma_frequency_eV": 3.57, "highest_plasma_frequency_eV": 4.37, "resistivity_times_mean_free_path_along_best_axis_1e-16_ohm_m2": 15.3, "resistivity_times_mean_free_path_along_worst_axis_1e-16_ohm_m2": 22.8}, "ground_state": {"method": "r²SCAN", "program": "dft", "energy_above_hull_meV_per_atom": 0, "magnetic_order": "none"}, "notes_on_the_results": {"notes": ["The plasma frequency is 4.37 eV along a, 3.84 along c and 3.57 along b, with a root mean square of 3.94. On their own k-mesh, these sums have 0.27 states per eV and atom at the Fermi level.", "The resistivity times λ is 15.3 × 10⁻¹⁶ Ω m² along a, 20.5 along c and 22.8 along b, with a harmonic mean of 19.0."]}, "run_times": {"this_property": ["r²SCAN single point with band energies, 8 runs (13 atoms, 256 k-points): from 11 s (bands at 72 k-points) to 40 s (bands at 623 k-points) on 16 vCPUs, summing to 3.8 min.", "BoltzTraP2, band interpolation and Boltzmann transport, 4 runs (13 atoms, 6 bands): from 5 s (72 irreducible k-points) to 10 s (1,245 irreducible k-points) on 4 vCPUs (AMD EPYC), summing to 25 s.", "Together these used 62 vCPU-minutes."]}}